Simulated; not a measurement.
{"formula": "AlV3O9", "space_group": "C2/c", "property": "point defect", "of": {"defect": "Cl on O's site", "site": ["O", "8f", 0.1693, 0.0355, 0.8476]}, "method": {"name": "HSE06 supercell at one k-point, with the atoms held where r²SCAN left them after a search in PBEsol, and corrected for its size", "program": "VASP 6.6.1, with our DFT code for the band gap and the permittivities, and pydefect 0.10.1 for the correction"}, "notes": ["Only the nearest neighbours are listed, so longer bonds may be left out.", "In such a compound of V, HSE06's gap may be too wide as well as too narrow, and the levels' depths err with it.", "The remaining notes are on the crystal's structure and ground state.", "In our tests on thirteen oxides of pentavalent V, the gap in r²SCAN was from 13% narrower than the measured one to 30% wider, and more often wider."], "caution": "Some of these results are doubtful; see the notes after them.", "structure": {"cell": {"a": 13.834, "b": 6.854, "c": 9.838, "beta": 125.85}, "sites": [["Al", "4c", 0.25, 0.25, 0], ["V", "4e", 0, 0.4858, 0.25], ["V", "8f", 0.1248, 0.1031, 0.1823], ["O", "4a", 0, 0, 0], ["O", "8f", 0.0734, 0.3337, 0.1939], ["O", "8f", 0.1033, 0.3762, 0.9076], ["O", "8f", 0.1693, 0.0355, 0.8476], ["O", "8f", 0.2333, 0.1294, 0.1586]], "relaxed_in": "r²SCAN", "starting_structure": "a calculated one from the Alexandria database"}, "values": {"host_band_gap_eV": 3.9, "stable_charges": [1, 0], "further_charges_may_be_stable": true, "transition_levels": [{"charges": "+1/0", "above_valence_band_eV": 2.32, "below_conduction_band_eV": 1.57}]}, "ground_state": {"method": "r²SCAN", "program": "our DFT code", "energy_above_hull_meV_per_atom": 7, "magnetic_order": "none"}, "notes_on_the_results": {"notes": ["Charges from +1 to −1 were calculated, in a supercell of 78 atoms whose images lie 9.8 Å apart. There, at one mean-value k-point, away from Γ, VASP relaxed twelve defect structures with PBEsol, and then, with r²SCAN, the best at each charge that the defect held. A relaxation stops, often at its first step in the second functional, once it is predicted to gain under 4 meV more in the first or 8 meV in the second, and that gain is counted. One that runs out of steps may have up to 50 meV left. The size correction (after Kumagai and Oba) uses a static permittivity of 8.2 to 9.3 by axis. Of three sites it is on the one that is lowest at a charge of +1, by 0.32 and 1.03 eV in PBEsol. Its other charges were started only there, and on another site its levels may differ. Of the five sites that O has, only three were calculated.", "VASP then ran HSE06 on two of the defect's structures and on the perfect cell, with the atoms held. Those are the states that were stable in r²SCAN or might become so, and the hybrid hasn't tested any other charge. The valence-band top is the perfect cell's highest level, moved by r²SCAN's step from its k-point to the true top, and the gap of 3.9 eV is HSE06's by our DFT code.", "As the Fermi level rises through the gap, the defect's charge goes from +1 to 0. (+1/0) lies 2.32 eV above the valence-band top and 1.57 eV below the conduction-band bottom. No negative state was found to be stable in the gap.", "Counting from the valence-band top, the study from r²SCAN's energies, in the same gap, has (+1/0) at 2.64 eV.", "At a charge of +1, it has 1 V at 2.16 Å, where O had 1 V at 1.66 Å and 1 Al at 1.92 Å (of which 1 Al is now 2.90 Å away), and lies 1.0 Å off the site. At a charge of 0, with one unpaired electron and 84% of the atoms' spin on one V, it has 1 V at 2.32 Å and 1 Al at 2.66 Å, where O had 1 V at 1.66 Å and 1 Al at 1.92 Å, and lies 0.8 Å off the site, and one V atom has moved 0.8 Å away from the defect's site.", "At a charge of 0, HSE06 leaves a force of 1.0 eV/Å, net of any in the perfect cell, on an atom, so that state might gain up to some tenths of an eV by relaxing.", "At a charge of −1 the extra electrons spread widely from each of the search's usual starting structures that settled in PBEsol, whose conduction band lies too low. So four distorted starting structures were relaxed again at a k-point where that band lies 0.11 eV higher. None gave a settled structure with those electrons localised in the gap. A DX centre isn't ruled out."], "on_the_method": {"known_error": "Twenty donors' levels were 0.13 eV from measured ones on average, but the eight deeper than 0.1 eV were 0.3 off and the worst 1.2."}}, "run_times": {"this_property": ["Our DFT code, r²SCAN single point (26 atoms, 30 k-points): 6 s on 4 vCPUs (AMD EPYC 9R45).", "Our DFT code, HSE06 single point with band energies (26 atoms, 30 k-points, bands at 2 k-points): 2.6 min on 16 vCPUs (AMD EPYC).", "Our DFT code, r²SCAN single point with band energies (26 atoms, 60 k-points, bands at 4 k-points): 9 s on 16 vCPUs (AMD EPYC).", "Our DFT code, r²SCAN DFPT Γ-point phonons, permittivity and Born charges with their ground state (26 atoms, 45 k-points, further k-points of its own for the field's response): 61 s on 16 vCPUs (AMD EPYC).", "pydefect, finite-size charge corrections, 12 runs: 2 to 3 s each on 4 vCPUs, summing to 27 s.", "Its runs, timed or not, include those on the perfect crystal, and the semilocal search for the defect's structures."]}}